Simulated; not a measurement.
{"formula": "PuOF", "space_group": "P4/nmm", "property": "phonon spectrum", "method": {"name": "harmonic phonons by finite displacements in r²SCAN", "program": "The DFT code for the forces and phonopy 4.13 for the interpolation, with our own scripts for the force constants and sums", "known_error": "Our tests against measurement had no spectrum whose electrons changed their state."}, "notes": ["The vibrations are calculated without spin–orbit coupling, which can shift them with such heavy atoms.", "We haven't tested the vibrations of any compound of Np, Pu, Am or Cm against measurement.", "The remaining notes are on the crystal's structure and ground state.", "A partly filled 5f shell has several states in r²SCAN, and a calculation can end in one that is up to 0.1 eV per atom above the lowest, with another gap and another ranking of the magnetic orders.", "r²SCAN puts the filled 5f levels of plutonium too high and the empty ones too low, so the real gap may be much wider than r²SCAN's, as it was by 1.5 to 2 eV in our tests of three dioxides.", "r²SCAN can choose the wrong magnetic order, or give one to a crystal that really has none."], "caution": "Some of these results are doubtful; see the notes after them.", "values": {"has_imaginary_modes": null, "highest_frequency_cm-1": null, "mean_frequency_cm-1": null, "zero_point_energy_meV_per_atom": null, "vibrational_entropy_J_per_K_mol_atoms": null, "isochoric_heat_capacity_J_per_K_mol_atoms": null}, "structure": {"origin_choice": 2, "cell": {"a": 3.975, "c": 5.724}, "sites": [["Pu", "2c", 0.25, 0.25, 0.2158], ["O", "2a", 0.75, 0.25, 0], ["F", "2b", 0.75, 0.25, 0.5]], "relaxed_in": "r²SCAN", "starting_structure": "a calculated one from the Materials Project"}, "ground_state": {"method": "r²SCAN", "program": "dft", "energy_above_hull_meV_per_atom": 0, "magnetic_order": "antiferromagnetic"}, "notes_on_the_results": {"notes": ["The spectrum isn't settled, since shifts of the atoms by about 0.003 Å changed the energy or the moments by more than harmonic forces allow.", "So the following numbers, which the forces give all the same, don't count as values. They may be far off, and show neither that the crystal is stable nor that it would distort. They were found by frozen waves at 8 distinct wavevectors, interpolated by phonopy from a superlattice that is at least 7 Å across. Its magnetic state has less symmetry than its space group, as has any distortion that comes with it, which can split modes, and where it makes two kinds of one named point, the softer is listed. The lowest mode is 931i cm⁻¹ at A.", "At Γ the optical modes are at 99, 100, 150, 161, 162, 198, 233, 257, 269, 283, 314, 372, 438, 448 and 492 cm⁻¹. That is without the field of a longitudinal wave, with which the highest is 525 cm⁻¹. The whole spectrum's top is 677 cm⁻¹.", "On the zone's boundary, where a wave doubles the cell, the lowest mode at each point is 931i cm⁻¹ at A, 760i cm⁻¹ at M, 249i cm⁻¹ at X, 206i cm⁻¹ at R and 38 cm⁻¹ at Z.", "With every imaginary mode, which is 11.5% of all, taken as a real one of the same size, the sums over the zone give a mean frequency of 271 cm⁻¹, a zero-point energy of 50.3 meV per atom, and at 298 K an entropy of 26.4 and a heat capacity of 21.0 J/(K·mol of atoms).", "The remaining notes are on the crystal's structure and ground state.", "The ground state's moments on plutonium are the spins alone, without the orbital moments that spin–orbit coupling brings. The real moments on plutonium, and their order, may be quite different, or they may vanish.", "A distortion to a lower symmetry strains the crystal by up to 1.7% and shifts atoms by up to 0.05 Å, which is averaged out in the structure that is given."]}, "run_times": {"this_property": ["r²SCAN single point (6 atoms, 576 k-points, spin-polarised): 2.3 min on 4 vCPUs (AMD EPYC).", "r²SCAN single point, 27 runs (spin-polarised): from 77 s (6 atoms, 576 k-points) to 8.6 min (12 atoms, 288 k-points) on 16 vCPUs (AMD EPYC), summing to 98 min.", "PBEsol+U single point, 6 runs (spin-polarised): from 14 s (12 atoms, 32 k-points, light settings) to 3.0 min (12 atoms, 224 k-points) on 4 vCPUs (AMD EPYC), summing to 5.5 min.", "PBEsol+U search for the lowest filling of the orbitals, 2 runs (12 atoms, spin-polarised, light settings): 11 s (16 k-points) and 51 s (18 k-points) on 4 vCPUs (AMD EPYC).", "PBEsol+U relaxation (12 atoms, 54 k-points, spin-polarised, 9 steps): 87 s on 16 vCPUs (AMD EPYC).", "PBEsol+U single point with band energies, 2 runs (6 atoms, 420 k-points, spin-polarised): 34 s (bands at 15 k-points) and 55 s (bands at 138 k-points) on 4 vCPUs (AMD EPYC).", "PBEsol+U DFPT permittivity and Born charges with their ground state (6 atoms, 180 k-points, 720-point k-mesh for the field's response in a reduced basis, 1,152-point k-mesh for the sum of the electric susceptibility, spin-polarised): 1.7 min on 16 vCPUs (AMD EPYC).", "phonopy, phonon spectrum and thermal properties from given force constants (6 atoms): 2 s on 4 vCPUs (AMD EPYC).", "Together these used 28 vCPU-hours."]}}